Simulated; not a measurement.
{"material": "amorphous In₆₃Ge₂₈Sn₉ oxide", "family": "amorphous oxide semiconductors", "design": {"base": "In", "second": "Sn", "second_percent": 9, "third": "Ge", "third_percent": 28, "fourth": null, "fourth_percent": 0}, "nominal_atomic_percent": {"Ge": 10.43, "In": 23.46, "O": 62.76, "Sn": 3.35}, "method": "One cell of this glass, which learned potentials quenched from the melt and DFT then relaxed. One cell's values scatter about the glass's. Springs kept the hot anions from pairing. So fast a quench leaves more disorder than a real glass has, and the composition may really crystallise or unmix. VASP then calculated the cells in r²SCAN+rVV10 at one k-point, without spin. A cell counts as relaxed if no force is over 0.15 eV/Å. A learned potential proposes how the ions follow a strain or a field, and directions in which it slides are pinned. That can leave one cell's modulus a fifth too high. The moduli are Voigt's averages, an upper bound. Neighbours are counted within 1.32 times the cation's usual distance to its three nearest anions, and their means are over the cations. The mean bond length averages each kind of bond's median. The formation energy is from the elements' crystals and molecules, whose runs had their own cutoff and k-meshes, with no correction. The electrons' responses are plain r²SCAN's. The spectrum is of independent electrons on a finer mesh, with the empty bands raised by HSE06's shift. Tauc's line is fitted where α is 30,000 to 200,000 per cm, and no gap is given where it ends well below the cells' lowest transitions. The index is at 633 nm, from ε∞ in a finite field, with that spectrum's dispersion.", "check_against_measurements": {"summary": "Against measurements on dense films and bulk glasses of oxides and oxynitrides, this method's mean error, and its root-mean-square error in a change, were: density 1% low and 5% (45 cases); Young's modulus 18% low and 21% (29 cases); index 1% high and 3% (34 cases); dielectric constant κ 3% low and 37% (76 cases); Tauc gap 13% low and 23% (31 cases, and 1 with no value). Over amorphous materials of all sorts, they were 1% high and 2% for 50 bond lengths, and 1% high and 13% for 53 coordination numbers. No formation energy or thermal conductivity was compared.", "properties": {"density": {"bar": "met", "least_change_taken_as_resolved": "12%"}, "Young's modulus": {"bar": "missed, with an error in a change of 21% (23% among films), against a bar of 11% and 64% for predicting no change", "least_change_taken_as_resolved": "26%"}, "refractive index": {"bar": "missed, with an error in a change of 4.1% among films, against a bar of 3.5% and 19% for predicting no change", "least_change_taken_as_resolved": "7%"}, "dielectric constant κ": {"bar": "missed, with an error in a change of 37% (45% among films), against a bar of 15% and 90% for predicting no change", "least_change_taken_as_resolved": "57%"}, "mean bond length": {"bar": "missed, with an error in a change of 2.7% among films, against a bar of 2% and 22% for predicting no change", "least_change_taken_as_resolved": "4%"}, "mean coordination number": {"bar": "missed, with an error in a change of 13% (15% among films), against a bar of 10% and 69% for predicting no change", "least_change_taken_as_resolved": "17%"}}}, "atoms_in_the_cell": {"Ge": 11, "In": 24, "O": 64, "Sn": 3}, "density_g_per_cm3": 6.265, "youngs_modulus_gpa": 99.981, "mean_coordination": 5.447, "mean_bond_length_angstrom": 2.065, "formation_energy_ev_per_atom": -1.794, "bulk_modulus_gpa": 108.703, "shear_modulus_gpa": 37.121, "failures": [], "structure_from_the_learned_potential": {"cubic_cell_side_angstrom": 10.946, "positions_angstrom": {"Ge": [[8.979, 1.41, 4.663], [8.657, 8.07, 2.567], [8.363, 1.403, 1.553], [3.125, 2.802, 0.67], [0.774, 9.368, 8.973], [1.31, 1.528, 9.291], [5.986, 9.964, 2.711], [2.796, 6.964, 5.331], [2.86, 5.913, 10.591], [7.005, 2.316, 6.561], [7.23, 4.169, 9.848]], "In": [[5.902, 7.505, 0.165], [0.454, 7.571, 1.039], [1.966, 4.693, 7.317], [5.742, 4.696, 1.917], [0.955, 9.615, 3.487], [9.575, 6.554, 8.389], [4.964, 0.249, 5.722], [1.552, 4.697, 2.752], [10.901, 4.174, 10.247], [6.757, 8.284, 5.119], [3.042, 9.979, 0.099], [4.417, 2.984, 8.422], [1.821, 1.103, 6.099], [8.837, 9.486, 10.804], [3.933, 9.214, 7.972], [10.117, 3.552, 6.783], [5.614, 0.765, 10.747], [3.658, 7.753, 2.488], [10.464, 6.747, 5.059], [4.423, 3.862, 4.847], [5.114, 6.081, 7.704], [3.413, 1.317, 3.181], [7.682, 5.19, 5.145], [8.74, 1.292, 9.223]], "O": [[8.875, 4.791, 9.618], [3.958, 4.34, 6.832], [3.577, 1.023, 1.08], [5.417, 6.7, 2.081], [5.657, 1.575, 7.4], [9.472, 6.611, 1.616], [4.844, 3.217, 2.918], [9.236, 0.969, 3.012], [6.791, 0.569, 1.561], [10.186, 0.604, 5.626], [6.287, 6.448, 5.987], [8.264, 7.835, 9.383], [10.756, 8.827, 10.402], [3.707, 7.351, 0.137], [1.275, 0.006, 10.119], [6.507, 5.261, 0.073], [2.346, 8.687, 9.256], [2.242, 2.837, 2.286], [2.502, 1.988, 8.088], [7.403, 0.982, 5.433], [9.061, 3.137, 4.95], [3.331, 5.287, 9.009], [4.562, 2.681, 10.463], [8.319, 8.538, 6.563], [7.496, 4.892, 3.136], [9.287, 5.592, 6.452], [8.515, 7.172, 4.121], [10.651, 2.258, 8.996], [8.381, 2.646, 7.576], [1.811, 6.625, 2.257], [0.633, 10.649, 7.674], [1.705, 0.448, 4.06], [10.886, 4.113, 1.329], [8.302, 3.131, 1.39], [9.275, 0.616, 0.246], [2.048, 9.16, 1.69], [6.174, 4.384, 8.439], [5.042, 9.468, 1.247], [1.062, 3.13, 6.141], [6.385, 3.636, 5.63], [3.343, 4.647, 0.835], [10.77, 8.791, 5.044], [5.844, 9.562, 6.788], [1.1, 6.078, 10.533], [1.723, 2.817, 10.486], [7.609, 9.49, 3.424], [5.224, 0.34, 3.65], [8.86, 10.505, 8.125], [7.086, 10.372, 9.866], [7.616, 8.409, 1.131], [3.715, 7.372, 6.765], [10.18, 8.983, 2.247], [2.511, 8.289, 4.271], [4.295, 10.638, 9.551], [7.176, 2.399, 10.062], [3.339, 5.596, 4.289], [10.796, 8.223, 7.834], [5.595, 7.852, 8.925], [1.331, 6.262, 6.029], [5.18, 8.734, 3.834], [10.659, 5.091, 3.803], [0.128, 4.904, 8.268], [3.673, 1.953, 5.214], [3.209, 10.484, 6.506]], "Sn": [[7.213, 9.142, 8.231], [9.998, 9.764, 6.615], [9.286, 4.704, 2.319]]}}, "structure_relaxed_by_dft": {"cubic_cell_side_angstrom": 10.936, "positions_angstrom": {"Ge": [[8.956, 1.402, 4.662], [8.636, 8.068, 2.569], [8.34, 1.397, 1.551], [3.12, 2.778, 0.656], [0.787, 9.371, 8.994], [1.302, 1.494, 9.259], [5.979, 9.944, 2.696], [2.847, 7.02, 5.34], [2.855, 5.897, 10.577], [6.99, 2.335, 6.558], [7.224, 4.155, 9.831]], "In": [[5.883, 7.51, 0.169], [0.458, 7.563, 1.061], [1.968, 4.706, 7.286], [5.717, 4.675, 1.89], [0.953, 9.631, 3.479], [9.588, 6.562, 8.368], [4.973, 0.262, 5.718], [1.446, 4.629, 2.665], [10.89, 4.156, 10.213], [6.76, 8.29, 5.126], [3.059, 9.933, 0.13], [4.402, 2.989, 8.405], [1.841, 1.12, 6.087], [8.833, 9.477, 10.798], [3.935, 9.229, 7.978], [10.105, 3.56, 6.778], [5.613, 0.767, 10.719], [3.645, 7.651, 2.541], [10.484, 6.731, 5.013], [4.423, 3.9, 4.823], [5.118, 6.082, 7.712], [3.421, 1.331, 3.178], [7.679, 5.205, 5.145], [8.738, 1.287, 9.206]], "O": [[8.873, 4.775, 9.595], [3.956, 4.358, 6.812], [3.584, 1.005, 1.072], [5.415, 6.676, 2.054], [5.649, 1.577, 7.405], [9.444, 6.601, 1.614], [4.809, 3.204, 2.901], [9.237, 0.981, 3.006], [6.782, 0.536, 1.552], [10.174, 0.595, 5.621], [6.317, 6.467, 6.037], [8.274, 7.822, 9.368], [10.739, 8.792, 10.396], [3.677, 7.341, 0.166], [1.278, 10.929, 10.144], [6.488, 5.254, 0.052], [2.356, 8.666, 9.264], [2.203, 2.797, 2.262], [2.511, 1.975, 8.071], [7.378, 0.978, 5.436], [9.031, 3.131, 4.959], [3.333, 5.274, 8.998], [4.565, 2.692, 10.45], [8.33, 8.545, 6.556], [7.437, 4.902, 3.142], [9.301, 5.601, 6.44], [8.508, 7.163, 4.125], [10.64, 2.256, 8.971], [8.374, 2.647, 7.575], [1.737, 6.588, 2.369], [0.65, 10.677, 7.699], [1.706, 0.471, 4.056], [10.799, 4.055, 1.299], [8.208, 3.129, 1.406], [9.274, 0.621, 0.248], [2.029, 9.104, 1.699], [6.173, 4.37, 8.412], [5.04, 9.45, 1.226], [1.056, 3.134, 6.132], [6.374, 3.649, 5.613], [3.318, 4.635, 0.843], [10.769, 8.781, 5.031], [5.848, 9.562, 6.787], [1.088, 6.051, 10.568], [1.723, 2.8, 10.454], [7.611, 9.491, 3.426], [5.21, 0.32, 3.645], [8.885, 10.481, 8.139], [7.081, 10.363, 9.849], [7.596, 8.408, 1.128], [3.705, 7.393, 6.822], [10.164, 8.976, 2.248], [2.53, 8.351, 4.289], [4.276, 10.637, 9.546], [7.166, 2.379, 10.048], [3.56, 5.76, 4.287], [10.828, 8.228, 7.819], [5.597, 7.846, 8.939], [1.374, 6.23, 5.942], [5.195, 8.691, 3.817], [10.593, 5.045, 3.782], [0.149, 4.924, 8.255], [3.686, 1.979, 5.211], [3.213, 10.485, 6.498]], "Sn": [[7.216, 9.127, 8.224], [10.016, 9.753, 6.616], [9.213, 4.7, 2.298]]}}, "run_times": ["melt and quench on the learned potential PET-MAD-S 1.6 (with VASP's single points, to correct its pressure), 6 runs (102 atoms): 2,565 to 5,495 s each on 16 vCPUs (AMD EPYC, Intel Xeon).", "r²SCAN+rVV10 relaxation in VASP, 6 runs (102 atoms): 659 to 3,818 s each on 16 vCPUs (AMD EPYC, Intel Xeon).", "r²SCAN response to a field in VASP, 4 runs (102 atoms): 1,476 to 3,149 s each on 16 vCPUs (AMD EPYC, Intel Xeon).", "r²SCAN+rVV10 force constants in VASP, 4 runs (102 atoms): 2,019 to 2,639 s each on 16 vCPUs (AMD EPYC).", "r²SCAN+rVV10 elastic constants in VASP, 6 runs (102 atoms): 2,145 to 4,290 s each on 16 vCPUs (AMD EPYC, Intel Xeon).", "HSE06 levels in VASP, 4 runs (102 atoms): 240 to 806 s each on 16 vCPUs (AMD EPYC, Intel Xeon).", "r²SCAN optical spectrum in VASP, 4 runs (102 atoms): 1,761 to 3,343 s each on 16 vCPUs (AMD EPYC, Intel Xeon)."]}